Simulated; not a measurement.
{"formula": "K2ThIrO6", "space_group": "Fm-3m", "property": "band gap", "method": {"name": "HSE06, without phonons or spin–orbit coupling", "program": "dft", "known_error": "In our one test on a magnet of a 4d or 5d metal HSE06's gap was about 2 eV wider than the measured one, and in 44 magnetic insulators of 3d metals it missed by 0.7 eV on average."}, "notes": ["Whether the gap is direct is judged in the zone of the magnetic cell, which is twice as large as the crystal's primitive cell and folds its bands.", "HSE06 with spin–orbit coupling isn't set up here for magnets.", "Spin–orbit coupling, which is left out, may change this gap.", "The remaining notes are on the crystal's structure and ground state.", "The ground state's two gaps alone don't show whether spin–orbit coupling has inverted the bands.", "The magnetic orders were compared without spin–orbit coupling, which is strong on Ir, and can change which is lowest.", "r²SCAN can choose the wrong magnetic order, or give one to a crystal that really has none."], "caution": "Some of these results are doubtful; see the notes after them.", "values": {"band_gap_eV": 1.28, "gap_type": "indirect", "least_direct_gap_eV": 1.56, "band_gap_with_spin_orbit_eV": null}, "structure": {"cell": {"a": 8.415}, "sites": [["K", "8c", 0.25, 0.25, 0.25], ["Th", "4a", 0, 0, 0], ["Ir", "4b", 0.5, 0.5, 0.5], ["O", "24e", 0.2714, 0, 0]], "relaxed_in": "r²SCAN", "starting_structure": "a calculated one from the Alexandria database"}, "ground_state": {"method": "r²SCAN", "program": "dft", "energy_above_hull_meV_per_atom": 28, "band_gap_eV": 0.17, "band_gap_with_spin_orbit_eV": 0.17, "magnetic_order": "antiferromagnetic"}, "notes_on_the_results": {"notes": ["HSE06 can hold up moments and open a false gap in a compound of a 4d or 5d metal that is really a metal, as many ruthenates and molybdates are."]}, "run_times": {"this_property": ["HSE06 single point with band energies (20 atoms, 32 k-points, bands at 2 k-points, spin-polarised): 42 s on 16 vCPUs (Intel Xeon)."]}}